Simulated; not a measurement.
{"formula": "CeCr4S8", "space_group": "R-3m", "property": "orbital make-up of the electronic states", "method": {"name": "r²SCAN, with Löwdin's projections of the states", "program": "our DFT code", "known_error": "In our tests on 61 crystals, our DFT code and VASP agreed within 0.05 eV on a centre and 1 point on a share nine times in ten, but another choice of orbitals often changes a share by 10 to 60% of itself, and typically moves a centre by 0.1 eV, or by 0.3 for an early metal's d and 0.7 for a metal's p."}, "notes": ["Our DFT code projects the states on free atoms' orbitals, made orthogonal by Löwdin's method, and our own script averages over energy, so counts and shares are approximate.", "A shell's centre is the mean energy of the middle 80% of its filled states, over all its element's atoms, and its marks are the means around their 10% and 90% points. Its count includes its share of the bonds, so a formally empty shell has one too.", "The shares of the highest filled and the lowest empty state are means over any states that are degenerate with them. Those within 0.3 eV can differ, since a flatter band nearby can outweigh that state.", "The rest of the states lies in shells that aren't named, such as most elements' outer s, or in no orbital, as between the atoms. Most metals' empty p shells aren't projected on, so their neighbours' counts and shares take in part of that weight.", "The d shell of Ce is wide enough to take in part of the neighbours' states, so its weight in the filled states can be too high.", "These states are calculated without spin–orbit coupling, which would split Ce 4f.", "The remaining notes are on the crystal's structure and ground state.", "r²SCAN leaves the 4f electron of trivalent Ce at the Fermi level, which can make an insulator a metal. A partly filled 4f shell has several states in r²SCAN, and a calculation can end in one that is up to 0.1 eV per atom above the lowest.", "Beside the open 4f shell of trivalent Ce, Eu or Yb, the gap in r²SCAN usually opens at the 4f levels, and was 4 to 8 times too narrow in our tests on five oxides.", "r²SCAN can choose the wrong magnetic order, or give one to a crystal that really has none."], "structure": {"cell": {"a": 6.956, "c": 18.807}, "sites": [["Ce", "3a", 0, 0, 0], ["Cr", "3b", 0, 0, 0.5], ["Cr", "9d", 0.5, 0, 0.5], ["S", "6c", 0, 0, 0.2359], ["S", "18h", 0.1641, 0.8359, 0.5711]], "relaxed_in": "r²SCAN", "starting_structure": "a calculated one from the Alexandria database"}, "values": {"filled_shells": {"Ce 5d": {"electrons_per_atom": 2.0, "centre_eV": null, "lower_mark_eV": null, "upper_mark_eV": -1.8}, "Ce 4f": {"electrons_per_atom": 1.1, "centre_eV": -1.42, "lower_mark_eV": -3.3, "upper_mark_eV": -0.2}, "Cr 3d": {"electrons_per_atom": 4.7, "centre_eV": -2.29, "lower_mark_eV": -5.4, "upper_mark_eV": -0.7}, "S 3p": {"electrons_per_atom": 4.6, "centre_eV": -2.96, "lower_mark_eV": -4.8, "upper_mark_eV": -0.8}}, "shares_within_0.3_eV_of_the_valence_band_top_percent": {"S 3p": 58, "Cr 3d": 32, "Ce 4f": 7, "Ce 5d": 1, "the rest": 3}, "shares_within_0.3_eV_of_the_conduction_band_bottom_percent": {"Ce 4f": 90, "S 3p": 5, "Cr 3d": 4, "the rest": 1}, "shares_of_the_highest_filled_state_percent": {"S 3p": 48, "Cr 3d": 42, "Ce 4f": 7, "the rest": 3}, "shares_of_the_lowest_empty_state_percent": {"Ce 4f": 99}, "other_spins_edge_below_the_valence_band_top_eV": 0.25, "other_spins_edge_above_the_conduction_band_bottom_eV": 0.32, "top_and_bottom_have_opposite_spins": false}, "ground_state": {"method": "r²SCAN", "program": "our DFT code", "energy_above_hull_meV_per_atom": 43, "magnetic_order": "ferrimagnetic", "kind_of_order_is_decided_in_this_method": false}, "notes_on_the_results": {"notes": ["Part of Ce 5d lies far down, among the s bands, which pull its lower mark down to −13.0 eV, and can pull its centre too, which comes out at −4.92 eV, so neither is given as a value.", "Energies are from the valence-band top, and states are counted down to −12 eV, or −17 for Ce 5d, Cr 3d and S 3p. A shell may have gaps between its marks, so its centre is a mean and needn't be a level. Weight in a distant band can pull a mark far out, and the centre too."]}, "run_times": {"this_property": ["Our DFT code, r²SCAN single point with density of states (13 atoms, 5×5×5 k-mesh, 10×10×10 k-mesh for the density of states, spin-polarised): 90 s on 16 vCPUs (Intel Xeon)."]}}